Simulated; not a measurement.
{"formula": "SbO2", "space_group": "C2/c", "property": "Bader charges", "method": {"name": "r²SCAN, with Bader's analysis of the density", "program": "our DFT code", "known_error": "In our tests on over 100 crystals, our DFT code's and VASP's mean charges of an element differed by 0.01 e in the median, and by about 0.3 e at most, in perchlorates, where our DFT code's match a calculation with all the electrons."}, "notes": ["Sites are numbered by element in the order of the structure's list, and are given only where an element's atoms differ by 0.05 e or more.", "A Bader charge is not an oxidation state: in a salt it's usually smaller, and in an alloy it also counts how the atoms share the space.", "Our own script averages the atoms' charges, and gives any maximum of the density on a bond between two like atoms of a non-metal or metalloid to those atoms.", "The values leave out spin–orbit coupling.", "The remaining notes are on the crystal's structure and ground state.", "The gap in r²SCAN is typically 20 to 30% too narrow, by our tests."], "caution": "The crystal's structure or ground state is in some doubt; see the notes after the results.", "structure": {"cell": {"a": 12.127, "b": 4.864, "c": 5.406, "beta": 104.21}, "sites": [["Sb", "4c", 0.25, 0.25, 0], ["Sb", "4e", 0, 0.2124, 0.25], ["O", "8f", 0.0938, 0.0876, 0.9657], ["O", "8f", 0.1924, 0.5517, 0.1761]], "relaxed_in": "r²SCAN", "starting_structure": "a calculated one from the Alexandria database"}, "values": {"mean_charges_e": {"Sb": 2.59, "O": -1.29}, "charges_of_unlike_sites_e": {"Sb1": 3.13, "Sb2": 2.04}, "mean_basin_volumes_Å3": {"Sb": 13.2, "O": 12.7}}, "ground_state": {"method": "r²SCAN", "program": "our DFT code", "energy_above_hull_meV_per_atom": 0, "magnetic_order": "none"}, "notes_on_the_results": {"notes": ["The remaining notes are on the crystal's structure and ground state.", "The crystal's relaxation moved far from the starting structure."]}, "run_times": {"this_property": ["Our DFT code, r²SCAN single point with Bader charges (12 atoms, 240 k-points): 19 s on 4 vCPUs (AMD EPYC)."]}}